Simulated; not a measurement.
{"formula": "CsGeBr3", "space_group": "R3m", "property": "dielectric response", "method": {"name": "r²SCAN perturbation theory for the field, and r²SCAN+rVV10 finite displacements for the vibrations, at 0 K", "program": "dft", "known_error": "In our tests against measurements, in r²SCAN, electronic permittivities of main-group and closed-shell compounds were typically 4% too high (65 crystals), and static ones under 20 were 4% off (85, mostly measured at room temperature)."}, "notes": ["In our tests on crystals that have gaps under 1.5 eV and no Pb or Bi, the electronic permittivity was up to 40% off.", "The indices and the reflectance, at normal incidence, hold well below the gap and above the vibrations, and the polarisability is by Clausius and Mossotti's relation. A single permittivity is a mean over directions, and the single index and the reflectance follow from the mean electronic permittivity. The principal indices are listed lowest first, and the birefringence is their spread.", "Tensors have x along a and y in the plane of a and b, and a Born tensor is that of the atom at its site's listed position, with a row for each direction of the field.", "The listed frequencies are harmonic, at Γ and transverse, with each degenerate set given once. Stability away from Γ wasn't calculated.", "The static permittivity is for a cell that keeps its shape, so it leaves out any part from a piezoelectric strain.", "The remaining notes are on the crystal's structure and ground state.", "The gap of a halide in r²SCAN+rVV10 is typically 25 to 35% too narrow, by our tests."], "caution": "Some of these results are doubtful; see the notes after them.", "values": {"static_permittivity": 13.8, "electronic_permittivity": 5.07, "ionic_permittivity": 8.73, "refractive_index": 2.25, "principal_refractive_indices": [2.234, 2.261, 2.261], "birefringence": 0.026, "reflectance_below_the_gap": 0.148, "electronic_polarisability_Å3_per_formula_unit": 23.9, "static_permittivity_tensor": [[14.7, 0, 0], [0, 14.7, 0], [0, 0, 12.0]], "electronic_permittivity_tensor": [[5.11, 0, 0], [0, 5.11, 0], [0, 0, 4.99]], "born_charges_e": [{"site": "Cs", "mean": 1.32, "tensor": [[1.33, 0, 0], [0, 1.33, 0], [0, 0, 1.3]]}, {"site": "Ge", "mean": 3.72, "tensor": [[3.9, 0, 0], [0, 3.9, 0], [0, 0, 3.37]]}, {"site": "Br", "mean": -1.68, "tensor": [[-2.29, 0.95, 1.29], [0.95, -1.19, -0.75], [1.21, -0.7, -1.56]]}], "infrared_active_frequencies_cm-1": [38, 44, 56, 77, 90, 131, 160], "permittivity_that_each_adds": [1.19, 1.87, 0.02, 0.1, 0.01, 4.39, 1.15], "other_optical_frequencies_cm-1": [51], "highest_polar_longitudinal_frequency_cm-1": 210}, "measured": ["Measured: highest zone-centre phonon 160 cm⁻¹ (powder, unpolarised Raman)."], "structure": {"cell": {"a": 7.827, "c": 9.849}, "sites": [["Cs", "3a", 0, 0, 0], ["Ge", "3a", 0, 0, 0.4767], ["Br", "9b", 0.1606, 0.8394, 0.3423]], "relaxed_in": "r²SCAN+rVV10", "starting_structure": "a calculated one from the Materials Project"}, "ground_state": {"method": "r²SCAN+rVV10", "program": "dft", "energy_above_hull_meV_per_atom": 0, "magnetic_order": "none"}, "notes_on_the_results": {"notes": ["The least direct gap is only 1.20 eV in r²SCAN+rVV10, whose gaps are usually too narrow, so the electronic permittivity and the figures that grow with it may be too large. In our tests r²SCAN's ε∞ was 7% above measurement in GaAs, but 29% in Cu₂O, whose band edge has d states.", "Of the 8.73 that the ions add to the mean permittivity, 4.39 comes from the vibration at 131 cm⁻¹ (kinetic energy 56% Ge and 43% Br), 1.87 from that at 44 cm⁻¹ (69% Cs and 22% Br) and 1.19 from that at 38 cm⁻¹ (70% Cs and 22% Br). The polar vibrations' mean frequency, weighted by what each adds and taken over inverse squares, is 65 cm⁻¹.", "The lowest optical vibration's kinetic energy is 70% Cs and 22% Br, and the highest one's 56% Ge and 44% Br."]}, "run_times": {"this_property": ["r²SCAN+rVV10 finite-difference Γ-point phonons with their ground state (5 atoms, 128 k-points): 23 s on 16 vCPUs (AMD EPYC).", "r²SCAN DFPT permittivity and Born charges with their ground state (5 atoms, 128 k-points, 686-point k-mesh for the density and further k-points of its own for the field's response): 62 s on 4 vCPUs (AMD EPYC).", "Together these used 10 vCPU-minutes."]}}